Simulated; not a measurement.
{"formula": "LaYAu4", "space_group": "P4/mmm", "property": "electric field gradients and quadrupole couplings", "method": {"name": "r²SCAN", "program": "dft", "known_error": "These runs use's own PAW data, which differ from the ground state's."}, "notes": ["The gradients are for atoms at rest. Vzz is the tensor's principal value of largest size. A coupling is the size of eQVzz/h, for the isotope's tabulated quadrupole moment Q (Stone, IAEA, INDC(NDS)-0833, 2021). A site's number counts its element's sites in the structure's order.", "Spin–orbit coupling is left out, which can move the gradients at and beside Au. In our tests it moved some heavy elements' by next to nothing, and Bi's in Bi₂Se₃ by over half."], "caution": "Some of these results are doubtful; see the notes after them.", "structure": {"cell": {"a": 3.808, "c": 9.255}, "sites": [["La", "1a", 0, 0, 0], ["Y", "1d", 0.5, 0.5, 0.5], ["Au", "2g", 0, 0, 0.3417], ["Au", "2h", 0.5, 0.5, 0.1775]], "relaxed_in": "r²SCAN", "starting_structure": "a calculated one from the Alexandria database"}, "values": {"sites": {"La": {"Vzz_1e21_V_per_m2": -3.71, "asymmetry": 0.0, "isotope": "139La", "quadrupole_coupling_size_MHz": 18.5, "highest_NQR_line_MHz": 3.96}, "Y": {"Vzz_1e21_V_per_m2": -1.4, "asymmetry": 0.0}, "Au1": {"Vzz_1e21_V_per_m2": -7.91, "asymmetry": 0.0, "Vzz_axis": "along c (along its bonds to Au and La)", "isotope": "197Au", "quadrupole_coupling_size_MHz": 105, "highest_NQR_line_MHz": 52.3}, "Au2": {"Vzz_1e21_V_per_m2": -6.74, "asymmetry": 0.0, "Vzz_axis": "along c (along its bonds to Au and Y)", "isotope": "197Au", "quadrupole_coupling_size_MHz": 89.1, "highest_NQR_line_MHz": 44.6}}}, "ground_state": {"method": "r²SCAN", "program": "dft", "energy_above_hull_meV_per_atom": 44, "magnetic_order": "none"}, "notes_on_the_results": {"notes": ["By Löwdin's projections in the DFT code, Au1's d orbitals hold 9.65 electrons, and dxy + dx²−y² − (dxz + dyz)/2 − dz² is +0.02, with z along the axis of Vzz; Au2's d orbitals hold 9.63 electrons, and dxy + dx²−y² − (dxz + dyz)/2 − dz² is +0.02, with z along the axis of Vzz. These counts move charge from anions to cations, so they compare only between sites with like neighbours, and to about 0.03 electron. A positive imbalance makes Vzz more positive, but uneven p orbitals, which aren't counted, often outweigh it.", "The gradient at Au1 and Au2 is less sure than the known error says. Those of linear gold(I) were 11 to 38% too small, and those of square-planar gold(III) up to 1.9 mm/s off, most of all where the measured one is near zero.", "At La and Y, a coarser mesh of k-points may change the gradient by up to a quarter, or by 0.04 × 10²¹ V/m² where it is small."]}, "run_times": {"this_property": ["r²SCAN single point with electric field gradients (6 atoms, 2,904 k-points): 1.7 min on 4 vCPUs (Intel Xeon).", "r²SCAN single point with electric field gradients on a coarser k-mesh as a check (6 atoms, 1,440 k-points): 16 s on 4 vCPUs (Intel Xeon).", "r²SCAN single point (6 atoms, 648 k-points): 19 s on 4 vCPUs (AMD EPYC).", "Together these used 9.0 vCPU-minutes."]}}